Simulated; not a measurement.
{"series": "Capture at the levels of Si_Hf in polar orthorhombic HfO₂", "what_changes": "the charge", "about": "These values are gathered from the members' own records, and the series may have further members that aren't given here. A pair of members is compared in the methods that have both. The methods disagree on it if two put it in opposite orders, each by more than any stated margin, and it's otherwise too close to tell if one is within that margin. Signs are counted likewise. A percentage is null where the mean size is within the margin. Agreement between methods doesn't show that they're right.", "quantities": [{"quantity": "the level above the valence band, in eV", "methods_and_checks": ["DFT, in supercells of 120 to 224 sites, with the screened hybrid HSE06, r²SCAN with 1/ε∞ of exact exchange (DD-r²SCAN), the middle-range hybrid HISS and plain r²SCAN. Each has its own band edges and its own curves, along the line between the two charges' minima. A small v is a vacancy. HSE06's levels passed their lab check, missing 55 measured ones, mostly in Si, Ge and GaN, by 0.13 eV on average (10% of the gap), while HISS's and r²SCAN's failed it. HSE06's differences within a host missed by 0.14 eV, nearly their own mean size, its only three in oxides were about 0.4 eV too shallow, and no gate oxide or silicon nitride was checked."], "members": [{"member": "(+1/0)", "HSE06": 0.98, "DD-r²SCAN": 1.41, "HISS": 1.49, "r²SCAN": 0.28}, {"member": "(0/-1)", "note": "Its own record has further notes.", "HSE06": 4.95, "DD-r²SCAN": 5.27, "HISS": 5.58, "r²SCAN": 4.09}, {"member": "(-1/-2)", "HSE06": 5.06, "DD-r²SCAN": 5.67, "HISS": 5.88, "r²SCAN": 4.37}], "agreement": {"margin": 0.03, "all methods": {"on_each_member's_sign": {"agree": 3, "disagree": 0}, "on_each_pair's_order": {"agree": 3, "disagree": 0}}, "DD-r²SCAN against HSE06": {"on_each_member's_sign": {"agree": 3, "disagree": 0}, "on_each_pair's_order": {"agree": 3, "disagree": 0}, "mean_difference": 0.453, "mean_absolute_difference_as_percent_of_the_mean_size": 12.4, "mean_absolute_difference_in_changes_between_members_as_percent_of_their_mean_size": 7.1}, "HISS against HSE06": {"on_each_member's_sign": {"agree": 3, "disagree": 0}, "on_each_pair's_order": {"agree": 3, "disagree": 0}, "mean_difference": 0.653, "mean_absolute_difference_as_percent_of_the_mean_size": 17.8, "mean_absolute_difference_in_changes_between_members_as_percent_of_their_mean_size": 7.6}, "r²SCAN against HSE06": {"on_each_member's_sign": {"agree": 3, "disagree": 0}, "on_each_pair's_order": {"agree": 3, "disagree": 0}, "mean_difference": -0.75, "mean_absolute_difference_as_percent_of_the_mean_size": 20.5, "mean_absolute_difference_in_changes_between_members_as_percent_of_their_mean_size": 4.2}}}, {"quantity": "the mean of the two charges' relaxation energies, in eV", "methods_and_checks": ["DFT, in supercells of 120 to 224 sites, with the screened hybrid HSE06, r²SCAN with 1/ε∞ of exact exchange (DD-r²SCAN), the middle-range hybrid HISS and plain r²SCAN. Each has its own band edges and its own curves, along the line between the two charges' minima. A small v is a vacancy. These missed their lab check: 20 in HSE06, mostly in GaN, were too large by 0.17 eV on average (53% of their mean), as an offset and not a factor, though changes within a host were good to 28%."], "members": [{"member": "(+1/0)", "note": "HSE06's, DD-r²SCAN's and r²SCAN's rest on an extended curve.", "HSE06": 1.64, "DD-r²SCAN": 1.74, "HISS": 1.84, "r²SCAN": 1.36}, {"member": "(0/-1)", "note": "Its own record has further notes. HSE06's, DD-r²SCAN's, HISS's and r²SCAN's rest on an extended curve.", "HSE06": 1.88, "DD-r²SCAN": 2.14, "HISS": 2.27, "r²SCAN": 1.81}, {"member": "(-1/-2)", "HSE06": 1.25, "DD-r²SCAN": 1.31, "HISS": 1.39, "r²SCAN": 1.1}], "agreement": {"margin": 0.03, "all methods": {"on_each_member's_sign": {"agree": 3, "disagree": 0}, "on_each_pair's_order": {"agree": 3, "disagree": 0}}, "DD-r²SCAN against HSE06": {"on_each_member's_sign": {"agree": 3, "disagree": 0}, "on_each_pair's_order": {"agree": 3, "disagree": 0}, "mean_difference": 0.14, "mean_absolute_difference_as_percent_of_the_mean_size": 8.8, "mean_absolute_difference_in_changes_between_members_as_percent_of_their_mean_size": 31.7}, "HISS against HSE06": {"on_each_member's_sign": {"agree": 3, "disagree": 0}, "on_each_pair's_order": {"agree": 3, "disagree": 0}, "mean_difference": 0.243, "mean_absolute_difference_as_percent_of_the_mean_size": 15.3, "mean_absolute_difference_in_changes_between_members_as_percent_of_their_mean_size": 39.7}, "r²SCAN against HSE06": {"on_each_member's_sign": {"agree": 3, "disagree": 0}, "on_each_pair's_order": {"agree": 3, "disagree": 0}, "mean_difference": -0.167, "mean_absolute_difference_as_percent_of_the_mean_size": 10.5, "mean_absolute_difference_in_changes_between_members_as_percent_of_their_mean_size": 33.3}}}, {"quantity": "the classical barrier to capturing an electron, in eV, where the level is in the gap and the curves give one under 2.5", "methods_and_checks": ["DFT, in supercells of 120 to 224 sites, with the screened hybrid HSE06, r²SCAN with 1/ε∞ of exact exchange (DD-r²SCAN), the middle-range hybrid HISS and plain r²SCAN. Each has its own band edges and its own curves, along the line between the two charges' minima. A small v is a vacancy. These missed their lab check: half of 16 in HSE06 were 0.12 to 2.3 eV where the measured activation energy is under 0.09, so a high one doesn't show that the real capture is slow."], "members": [{"member": "(+1/0)"}, {"member": "(0/-1)", "note": "Its own record has further notes. HSE06's, DD-r²SCAN's, HISS's and r²SCAN's rest on an extended curve.", "HSE06": 0.07, "DD-r²SCAN": 0.05}, {"member": "(-1/-2)", "HSE06": 0.0, "DD-r²SCAN": 0.0, "HISS": 0.01, "r²SCAN": 0.05}]}, {"quantity": "the classical barrier to capturing a hole, in eV, where the level is in the gap and the curves give one under 2.5", "methods_and_checks": ["DFT, in supercells of 120 to 224 sites, with the screened hybrid HSE06, r²SCAN with 1/ε∞ of exact exchange (DD-r²SCAN), the middle-range hybrid HISS and plain r²SCAN. Each has its own band edges and its own curves, along the line between the two charges' minima. A small v is a vacancy. These missed their lab check: half of 16 in HSE06 were 0.12 to 2.3 eV where the measured activation energy is under 0.09, so a high one doesn't show that the real capture is slow."], "members": [{"member": "(+1/0)", "note": "HSE06's, DD-r²SCAN's, HISS's and r²SCAN's rest on an extended curve.", "HSE06": 0.06, "DD-r²SCAN": 0.01, "HISS": 0.03}, {"member": "(0/-1)", "note": "Its own record has further notes. HSE06's is over 2.5."}, {"member": "(-1/-2)", "note": "HSE06's is over 2.5."}]}]}